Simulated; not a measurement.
{"formula": "NiPtGe2", "space_group": "Pmc2_1", "property": "electric field gradients and quadrupole couplings", "method": {"name": "r²SCAN", "program": "our DFT code", "known_error": "These runs use's own PAW data, which differ from the ground state's."}, "notes": ["The gradients are for atoms at rest. Vzz is the tensor's principal value of largest size. A coupling is the size of eQVzz/h, for the isotope's tabulated quadrupole moment Q (Stone, IAEA, INDC(NDS)-0833, 2021). A site's number counts its element's sites in the structure's order.", "Spin–orbit coupling is left out, which can move the gradients at and beside Pt. In our tests it moved some heavy elements' by next to nothing, and Bi's in Bi₂Se₃ by over half.", "We haven't compared a gradient at Pt with measurement, so the known error doesn't cover it."], "caution": "Some of these results are doubtful; see the notes after them.", "structure": {"cell": {"a": 3.569, "b": 6.026, "c": 5.526}, "sites": [["Ni", "2a", 0, 0.0497, 0], ["Pt", "2b", 0.5, 0.4344, 0.0013], ["Ge", "2a", 0, 0.3159, 0.319], ["Ge", "2b", 0.5, 0.1433, 0.6941]], "relaxed_in": "r²SCAN", "starting_structure": "a calculated one from the Open Quantum Materials Database"}, "values": {"sites": {"Ni": {"Vzz_1e21_V_per_m2": -1.65, "asymmetry": 0.8, "isotope": "61Ni", "quadrupole_coupling_size_MHz": 6.46, "highest_NQR_line_MHz": 3.56}, "Pt": {"Vzz_1e21_V_per_m2": 7.45, "asymmetry": 0.72, "Vzz_axis": "along a"}, "Ge1": {"Vzz_1e21_V_per_m2": -5.31, "asymmetry": 0.18, "isotope": "73Ge", "quadrupole_coupling_size_MHz": 25.2, "highest_NQR_line_MHz": 4.18}, "Ge2": {"Vzz_1e21_V_per_m2": 12.0, "asymmetry": 0.42, "isotope": "73Ge", "quadrupole_coupling_size_MHz": 57.0, "highest_NQR_line_MHz": 9.36}}}, "ground_state": {"method": "r²SCAN", "program": "our DFT code", "energy_above_hull_meV_per_atom": 9, "magnetic_order": "none"}, "notes_on_the_results": {"notes": ["By Löwdin's projections in our DFT code, Pt's d orbitals hold 8.96 electrons, and dxy + dx²−y² − (dxz + dyz)/2 − dz² is −0.05, with z along the axis of Vzz. These counts move charge from anions to cations, so they compare only between sites with like neighbours, and to about 0.03 electron. A positive imbalance makes Vzz more positive, but uneven p orbitals, which aren't counted, often outweigh it.", "The gradient at Pt is what is left of large parts that cancel.", "The gradient at Ni is less sure than the known error says. In our repeats of gradients over 0.3 × 10²¹ V/m² that passed our other checks, our DFT code's and VASP's sizes differed by over a quarter at 17 of 48 sites of Ni, against 4% of the sites of most other elements.", "At Ni, Ge1 and Ge2, a coarser mesh of k-points may change the gradient by up to a quarter, or by 0.04 × 10²¹ V/m² where it is small.", "Where the asymmetry is near 1, Vzz's sign and axis say little.", "The remaining notes are on the crystal's structure and ground state.", "The crystal lies 9 meV per atom above another structure of this formula, one from OQMD in space group P2_1/m."]}, "run_times": {"this_property": ["Our DFT code, r²SCAN single point with electric field gradients (8 atoms, 3,300 k-points): 2.2 min on 4 vCPUs (Intel Xeon).", "Our DFT code, r²SCAN single point with electric field gradients on a coarser k-mesh as a check (8 atoms, 1,584 k-points): 2.4 min on 4 vCPUs (Intel Xeon).", "Our DFT code, r²SCAN single point (8 atoms, 672 k-points): 66 s on 4 vCPUs (AMD EPYC).", "Together these used 23 vCPU-minutes."]}}